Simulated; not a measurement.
{"formula": "Ca2Ag3Ge", "space_group": "Fmmm", "property": "electric field gradients and quadrupole couplings", "method": {"name": "r²SCAN", "program": "dft", "known_error": "In our tests on 74 crystals, 83 quadrupole couplings of various elements lay typically 10% from the measured ones, and within 25% four times in five, though small ones can be far off."}, "notes": ["The gradients are for atoms at rest. Vzz is the tensor's principal value of largest size. A coupling is the size of eQVzz/h, for the isotope's tabulated quadrupole moment Q (Stone, IAEA, INDC(NDS)-0833, 2021). A site's number counts its element's sites in the structure's order."], "caution": "Some of these results are doubtful; see the notes after them.", "values": {"sites": {"Ca1": {"Vzz_1e21_V_per_m2": 0.63, "asymmetry": 0.29, "Vzz_axis": "along c", "isotope": "43Ca", "quadrupole_coupling_size_MHz": 0.624, "highest_NQR_line_MHz": 0.133}, "Ca2": {"Vzz_1e21_V_per_m2": 0.88, "asymmetry": 0.26, "Vzz_axis": "along b", "isotope": "43Ca", "quadrupole_coupling_size_MHz": 0.866, "highest_NQR_line_MHz": 0.184}, "Ag1": {"Vzz_1e21_V_per_m2": -9.88, "asymmetry": 0.62}, "Ag2": {"Vzz_1e21_V_per_m2": 11.9, "asymmetry": 0.99}, "Ge": {"Vzz_1e21_V_per_m2": 6.88, "asymmetry": 0.0, "isotope": "73Ge", "quadrupole_coupling_size_MHz": 32.6, "highest_NQR_line_MHz": 5.43}}}, "structure": {"cell": {"a": 7.436, "b": 9.169, "c": 16.102}, "sites": [["Ca", "8f", 0.25, 0.25, 0.25], ["Ca", "8g", 0.2437, 0, 0], ["Ag", "8i", 0, 0, 0.171], ["Ag", "16m", 0, 0.2433, 0.4153], ["Ge", "8i", 0, 0, 0.3341]], "relaxed_in": "r²SCAN", "starting_structure": "a calculated one from the Alexandria database"}, "ground_state": {"method": "r²SCAN", "program": "dft", "energy_above_hull_meV_per_atom": 73, "magnetic_order": "none"}, "notes_on_the_results": {"notes": ["At Ag1, Ag2 and Ge, a coarser mesh of k-points may change the gradient by up to a quarter, or by 0.04 × 10²¹ V/m² where it is small.", "Where the asymmetry is near 1, Vzz's sign and axis say little."]}, "run_times": {"this_property": ["r²SCAN single point with electric field gradients, 2 runs (12 atoms): 15 s (320 k-points) and 19 s (720 k-points) on 16 vCPUs (Intel Xeon)."]}}